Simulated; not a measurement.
{"formula": "BaAg2Au2", "space_group": "I4/mmm", "property": "relaxed structure and formation energy", "method": {"name": "r²SCAN", "program": "dft", "known_error": "On alloys and other crystals with few anions or none in our tests, it missed measured formation enthalpies by 0.05 eV per atom and volumes by 1.5% on average. Its competing phases and elements may have used any of our builds. Put on one zero, their energies agreed within 0.13 meV per atom in nine of ten, but about one magnetic run in fifty ended in another state."}, "notes": ["The values with spin–orbit coupling rest on a further run, with no atom moved. All the others leave it out.", "The hull is built from a list of measured and predicted phases of these elements, in the same method. Most of those were relaxed by a learned potential and then loosely by DFT, which in a few left the potential's cell as it was.", "In our tests the cohesive energies of 22 transition metals missed by 0.4 eV per atom on average, and a compound carries its elements' errors in proportion.", "The states at the Fermi level are averaged over about 0.1 eV.", "The formation energy is relative to bcc Ba, fcc Ag and fcc Au.", "Our list of phases has no other structure of this formula, so none was compared."], "values": {"formation_energy_eV_per_atom": -0.42, "energy_above_hull_meV_per_atom": 70, "cohesive_energy_eV_per_atom": 3.34, "band_gap_eV": 0.0, "states_at_fermi_level_per_eV_per_atom": 0.34, "unenhanced_sommerfeld_coefficient_mJ_per_K2_per_mol_of_atoms": 0.8, "density_g_per_cm3": 10.24, "volume_Å3_per_atom": 24.23, "magnetic_order": "none", "formation_energy_with_spin_orbit_eV_per_atom": -0.417, "band_gap_with_spin_orbit_eV": 0.0, "states_at_fermi_level_with_spin_orbit_per_eV_per_atom": 0.34, "dimensions_of_bonding": 3, "is_polar": false, "nearest_neighbours_Å": {"Au–Au": 2.73, "Ag–Au": 2.81, "Ba–Au": 3.41}, "neighbours": {"Ba": "8 Au at 3.41 Å and 8 Ag at 3.81 Å", "Ag": "4 Au at 2.81 Å, 4 Ag at 3.13 Å and 4 Ba at 3.81 Å [distorted cuboctahedron]", "Au": "1 Au at 2.73 Å, 4 Ag at 2.81 Å and 4 Ba at 3.41 Å"}, "lowest_mixture_of_other_formulas": [{"formula": "BaAu2", "space_group": "P6/mmm", "share_of_atoms": 0.6, "formation_energy_eV_per_atom": -0.816, "structure_is_from": "the Materials Project"}, {"formula": "Ag", "share_of_atoms": 0.4}], "energy_above_that_mixture_meV_per_atom": 70}, "structure": {"cell": {"a": 4.421, "c": 12.396}, "sites": [["Ba", "2a", 0, 0, 0], ["Ag", "4d", 0, 0.5, 0.25], ["Au", "4e", 0, 0, 0.39]], "relaxed_in": "r²SCAN", "before_relaxation": {"source": "a calculated one from the Open Quantum Materials Database", "space_group": "I4/mmm", "cell": {"a": 4.54, "c": 12.106}, "sites": [["Ba", "2a", 0, 0, 0], ["Ag", "4d", 0, 0.5, 0.25], ["Au", "4e", 0, 0, 0.3871]]}}, "notes_on_the_results": {"notes": ["DFT reaches this structure both by itself and after a learned potential has taken the relaxation's first steps. No distortion of lower symmetry was looked for, except any that an order of spins or orbitals brings, so the crystal may be unstable against one.", "No lower state came from starting with parallel spins."]}, "run_times": {"relaxation_and_ground_state": ["The learned potential PET-MAD, first guess at the structure, which DFT may not use (5 atoms): 14 s on 4 vCPUs (AMD EPYC).", "r²SCAN single point, 6 runs (5 atoms): from 7 s (75 k-points, spin-polarised) to 15 s (800 k-points) on 4 vCPUs (AMD EPYC), summing to 60 s.", "r²SCAN relaxation, 2 runs (5 atoms): 13 s (147 k-points, 7 steps) and 17 s (288 k-points, 6 steps) on 4 vCPUs (AMD EPYC).", "r²SCAN single point with band energies (5 atoms, 400 k-points, bands at 172 k-points): 20 s on 4 vCPUs (AMD EPYC).", "r²SCAN single point with density of states (5 atoms, 147 k-points, 1,176-point k-mesh for the density of states): 14 s on 4 vCPUs (AMD EPYC).", "r²SCAN+SOC single point with density of states (5 atoms, 147 k-points, 1,176-point k-mesh for the density of states): 14 s on 16 vCPUs (AMD EPYC).", "Together these used 13 vCPU-minutes."]}}